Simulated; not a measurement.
{"formula": "Ba2CuO2Br", "space_group": "R-3m", "property": "band gap under pressure", "method": {"name": "r²SCAN+rVV10, from cells of slightly less and more volume with the shape and atoms relaxed, at 0 K", "program": "dft", "known_error": "In our tests of r²SCAN on nine mostly stiff crystals without moments, the gap's dE/d ln V was on average 1.0 eV from the measured one and its dE/dP 7 meV per GPa, though a soft crystal's error per GPa can be many times that."}, "notes": ["The remaining notes are on the crystal's structure and ground state.", "r²SCAN+rVV10 puts Cu's and Ag's filled d levels too high, so such a compound's gap is typically 0.8 to 1.5 eV too narrow, and can close."], "caution": "Some of these results are doubtful; see the notes after them.", "values": {"gap_slope_with_pressure_meV_per_GPa": -6.4, "gap_slope_with_log_volume_eV": 0.31, "least_direct_gap_slope_with_log_volume_eV": 0.31, "hydrostatic_bulk_modulus_GPa": 47.8}, "structure": {"cell": {"a": 4.287, "c": 29.032}, "sites": [["Ba", "6c", 0, 0, 0.2484], ["Cu", "3a", 0, 0, 0], ["O", "6c", 0, 0, 0.0615], ["Br", "3b", 0, 0, 0.5]], "relaxed_in": "r²SCAN+rVV10", "starting_structure": "a measured one from the Crystallography Open Database"}, "ground_state": {"method": "r²SCAN+rVV10", "program": "dft", "energy_above_hull_meV_per_atom": 0, "band_gap_eV": 2.49, "magnetic_order": "none"}, "notes_on_the_results": {"notes": ["With 2% less and more volume (steps of 0.02 in ln V), and the shape and atoms relaxed, the pressure changes by +1.00 and −0.91 GPa, which is a bulk modulus of 47.8 GPa. Each 1% of volume changes a by 0.31% and c by 0.38%.", "The r²SCAN+rVV10 gap changes by −7 meV when squeezed and by +5 meV when stretched, so dE/d ln V is 0.31 eV and dE/dP is −6.4 meV per GPa.", "The gap stays direct, so the least direct gap has nearly the same slope.", "A slope of under 1 eV in the volume is within the method's error, so even its sign is unsure."]}, "run_times": {"this_property": ["r²SCAN+rVV10 relaxation in a fixed cell, 5 runs (6 atoms, 338 k-points): from 9 s (3 steps) to 13 s (4 steps) on 16 vCPUs (AMD EPYC), summing to 51 s.", "r²SCAN+rVV10 single point with band energies, 3 runs (6 atoms, bands at 35 k-points): from 8 s (64 k-points) to 9 s (81 k-points) on 4 vCPUs (AMD EPYC), summing to 25 s.", "Together these used 15 vCPU-minutes."]}}